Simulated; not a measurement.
{"formula": "YSc2", "space_group": "Cmcm", "property": "magnetic ground state among collinear orders", "method": {"name": "r²SCAN", "program": "dft", "known_error": "On metals with no moment on V to Ni or in an f shell in our tests, it told rightly whether a magnet has a net moment or is an antiferromagnet in 4 of 7, gave moments to 7 of 18 that have no magnetic order, and made weak magnets' moments several times too large. Its competing phases and elements may have used any of our builds. Put on one zero, their energies agreed within 0.13 meV per atom in nine of ten, but about one magnetic run in fifty ended in another state."}, "notes": ["The moments are spins alone, and a site's is that within a sphere whose radius is about 0.4 of its atom's shortest bond.", "A label such as Sc1 counts that element's sites, in the structure's order.", "r²SCAN can give a metal moments that are too large, or that the real one lacks, and can choose the wrong order."], "caution": "Some of these results are doubtful; see the notes after them.", "structure": {"cell": {"a": 3.418, "b": 17.701, "c": 5.513}, "sites": [["Y", "4c", 0, 0.1101, 0.25], ["Sc", "4c", 0, 0.4439, 0.25], ["Sc", "4c", 0, 0.7789, 0.25]], "relaxed_in": "r²SCAN", "starting_structure": "a calculated one from the Alexandria database"}, "values": {"magnetic_order": "ferromagnetic", "kind_of_order_is_decided_in_this_method": true, "net_moment_μB_per_formula_unit": 2.03, "magnetisation_T": 0.28, "site_moments_μB": {"Y": 0.32, "Sc1": 0.47, "Sc2": 0.52}, "spin_polarisation_at_fermi_level_percent": -14, "list_of_orders": [{"order": "parallel spins", "energy_meV_per_magnetic_atom": 0}, {"order": "spins opposed in none of the Sc2–Y pairs at 3.38 Å and all of the Y–Y pairs at 4.77 Å (0.5 μB on only half of the Sc)", "energy_meV_per_magnetic_atom": 5.8}, {"order": "spins opposed in half of the Sc1–Y pairs at 3.38 Å, none of the Sc1–Sc2 pairs at 3.38 Å, half of the Sc2–Y pairs at 3.38 Å, half of the Y–Y pairs at 4.77 Å and 2/7 of the Sc1–Y pairs at 5.90 Å (0.4 μB on Sc)", "energy_meV_per_magnetic_atom": 10.2}]}, "ground_state": {"method": "r²SCAN", "program": "dft", "energy_above_hull_meV_per_atom": 40}, "notes_on_the_results": {"notes": ["By their coarse meshes of k-points, the list's energies can be several meV off.", "The polarisation is averaged over about 0.1 eV, and is negative since it favours the minority spin.", "This is the lowest state found from 34 collinear starts. The list's distances and energies, per Y or Sc atom, are from rougher runs with fewer k-points, on the structure relaxed from parallel spins. With the two compared states relaxed and with the full k-points, the best other state lies 6.7 meV per Y or Sc atom higher. The list leaves out further states, from +10.8 up."]}}